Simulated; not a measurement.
{"formula": "In2GaI3", "space_group": "Immm", "property": "electric field gradients and quadrupole couplings", "method": {"name": "r²SCAN+rVV10", "program": "dft", "known_error": "In our tests on 74 crystals, 83 quadrupole couplings of various elements lay typically 10% from the measured ones, and within 25% four times in five, though small ones can be far off."}, "notes": ["The gradients are for atoms at rest. Vzz is the tensor's principal value of largest size. A coupling is the size of eQVzz/h, for the isotope's tabulated quadrupole moment Q (Stone, IAEA, INDC(NDS)-0833, 2021). A site's number counts its element's sites in the structure's order.", "Spin–orbit coupling is left out, which can move the gradients at and beside In and I. In our tests it moved some heavy elements' by next to nothing, and Bi's in Bi₂Se₃ by over half.", "The remaining notes are on the crystal's structure and ground state.", "The gap of a halide in r²SCAN+rVV10 is typically 25 to 35% too narrow, by our tests."], "caution": "Some of these results are doubtful; see the notes after them.", "values": {"sites": {"In": {"Vzz_1e21_V_per_m2": -0.93, "asymmetry": 0.87, "isotope": "115In", "quadrupole_coupling_size_MHz": 17.4, "highest_NQR_line_MHz": 2.71}, "Ga": {"Vzz_1e21_V_per_m2": 1.52, "asymmetry": 0.24, "isotope": "69Ga", "quadrupole_coupling_size_MHz": 6.27, "highest_NQR_line_MHz": 3.17}, "I1": {"Vzz_1e21_V_per_m2": 1.46, "asymmetry": 0.01, "Vzz_axis": "along c", "isotope": "127I", "quadrupole_coupling_size_MHz": 24.2, "highest_NQR_line_MHz": 7.27}, "I2": {"Vzz_1e21_V_per_m2": -0.076, "asymmetry": 0.18, "Vzz_axis": "along c", "isotope": "127I", "quadrupole_coupling_size_MHz": 1.26, "highest_NQR_line_MHz": 0.377}}}, "structure": {"cell": {"a": 4.725, "b": 6.764, "c": 14.477}, "sites": [["In", "4i", 0, 0, 0.3309], ["Ga", "2a", 0, 0, 0], ["I", "2d", 0.5, 0, 0.5], ["I", "4j", 0.5, 0, 0.1552]], "relaxed_in": "r²SCAN+rVV10", "starting_structure": "a calculated one from the Alexandria database"}, "ground_state": {"method": "r²SCAN+rVV10", "program": "dft", "energy_above_hull_meV_per_atom": 94, "magnetic_order": "none"}, "notes_on_the_results": {"notes": ["By Löwdin's projections, I1's p orbital along the axis of Vzz holds 1.71 electrons, and the two across it 1.73 each on average; I2's p orbital along the axis of Vzz holds 1.72 electrons, and the two across it 1.72 each on average. These counts move charge from anions to cations, so they compare only between sites with like neighbours, and to about 0.03 electron. In our tests an imbalance of under 0.2 electron followed the gradient poorly.", "Where the asymmetry is near 1, Vzz's sign and axis say little."]}, "run_times": {"this_property": ["r²SCAN+rVV10 single point with electric field gradients (6 atoms, 200 k-points): 26 s on 4 vCPUs (Intel Xeon).", "r²SCAN+rVV10 single point (6 atoms, 200 k-points): 42 s on 4 vCPUs (Intel Xeon).", "Together these used 4.5 vCPU-minutes."]}}